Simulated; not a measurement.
{"material": "amorphous SiO₂/largely crystalline HfO₂ with an oxide layer of 50% B and 50% V", "family": "dipole layers between amorphous silica and largely crystalline hafnia", "design": {"dopant": "B", "codopant": "V", "share": 50}, "added_cations_1e14_per_cm2": {"B": 3.63, "V": 3.63}, "method": "Learned potentials made this structure. NEP89 quenched the two films, and PET-MAD relaxed them, and then, with every mass set to 25 u, melted the middle of the stack at 5000 K, held it at 3200 K for 4.5 ps, cooled it to 1400 K in 9 ps and then to 100 K, and relaxed it. r²SCAN at 500 eV (PAW, Γ point, dipole correction) then relaxed it for up to 12 steps, towards 0.12 eV/Å. Atoms tagged 0 stayed where the potentials put them, and those tagged 2 moved as one body. The undoped stacks' and crystalline oxides' values were calculated beforehand in the DFT code, with the same PAW files. A threshold shift is the vacuum step of a blank, which is the same stack with a layer of HfO₂, less this stack's.", "check_against_measurements": "This method missed its check: for six elements, differences between mean shifts were 0.32 V off, where 0.25 was allowed and predicting no change gives 0.44. That supports a large change's direction, and not its size. The other quantities are unchecked. No measured shift was compared for B. No measured shift was compared for V.", "limits": "There is no silicon channel, gate metal or fixed charge, and the layer was put at the interface by hand. The potentials have no explicit long-range electrostatics. PET-MAD's energies favour large dipoles more than r²SCAN's do, so it probably exaggerates differences between layers. The slab's free faces can set its gap. The melt's height is fixed by an assumed volume for each oxide, which the added thickness mostly repeats.", "note": "This is one small glass. Its step scatters from glass to glass by 0.6 to 1.2 V, depending on the layer, so only the mean of many is a prediction. A state's shares are as the DFT code divides it among the atoms, and another division would give other shares.", "zero_of_the_shifts": "The blank only adds HfO₂ to HfO₂, which should shift nothing, yet its vacuum step lies 0.26 ± 0.05 V from that of the stack with no layer, for an unknown cause. So the zero of these shifts is unsure by about that much, and those from the blank were mostly more negative than the measured ones. This layer's mean shift is negative from the blank and positive from the stack with no layer, so the calculation doesn't show which way it moves a threshold.", "threshold_shift_of_all_cells_V": {"mean": -0.164, "standard_error": 0.074, "cells": 119, "mean_from_the_stack_with_no_layer": 0.111}, "r2SCAN": {"vacuum_step_hafnia_less_silica_eV": -2.749, "slab_gap_eV": 2.032, "highest_filled_state_shares": {"Si": 0.02, "O": 0.95, "Hf": 0.01, "B": 0.02, "V": 0.0}, "lowest_empty_state_shares": {"Si": 0.01, "O": 0.27, "Hf": 0.04, "B": 0.0, "V": 0.69}, "threshold_shift_V": 1.788, "largest_force_left_eV_per_angstrom": 0.115, "dopants": {"B": {"effective_coordination_number": 2.97, "oxygen_bond_angstrom": 1.37, "share_of_its_oxygens_on_Si": 0.2, "share_of_its_oxygens_on_Hf": 0.4}, "V": {"effective_coordination_number": 3.6, "oxygen_bond_angstrom": 1.713, "share_of_its_oxygens_on_Si": 0.24, "share_of_its_oxygens_on_Hf": 0.53}}, "Si_O_Si_bridges": 42, "oxygens_on_one_Si": 12, "O_O_bonds": 0}, "structure_from_the_learned_potentials": {"cell_angstrom": [10.5, 10.5, 29.0], "elements": "Si O Si O O Si Si O Si O O O O Si O Si O O O O Si O Si O O Si Si Si O O O O Si O O Si O O O Si O O O Si O Si O O O O O O O Si Si O O O O O O O Si Si Si O Si O O Si O O Hf Hf Hf Hf Hf O O O Hf Hf O Hf Hf O O O O O O Hf O O O O O O Hf Hf O Hf O O O O O O Hf O O O Hf O Hf O Hf Hf O O O O O Hf O Hf O O O O O Hf Hf O Hf Hf O O O O O O O O O B V O V O O O B B O O V O V O O O O B O O O O", "tags": "111100101001000000000101111000010101001010100010101100110001111111110011222122222111221121121212111112121112121222121121221212121221122121112122111111111111111111111111", "positions_angstrom": [[7.29, 4.824, 8.884], [5.251, 2.2, 11.511], [5.926, 10.189, 16.944], [5.075, 0.69, 17.91], [0.617, 8.298, 5.547], [5.634, 7.336, 8.227], [5.924, 3.663, 11.35], [6.863, 6.361, 8.677], [9.94, 8.437, 11.373], [8.092, 10.269, 7.623], [0.619, 5.64, 5.682], [4.888, 8.113, 9.431], [3.835, 1.949, 5.056], [0.667, 4.243, 6.512], [4.625, 6.351, 7.401], [8.202, 0.136, 6.028], [4.425, 3.103, 7.298], [7.179, 9.641, 5.216], [0.771, 4.534, 8.111], [8.822, 2.155, 8.257], [4.677, 1.736, 8.136], [6.28, 3.946, 9.781], [8.435, 2.931, 6.89], [2.387, 9.256, 9.564], [7.291, 3.561, 12.216], [3.747, 8.817, 10.367], [3.987, 1.344, 10.962], [1.352, 7.004, 6.142], [7.817, 1.752, 5.905], [5.42, 7.312, 5.055], [9.778, 3.491, 6.19], [10.306, 8.558, 9.79], [3.579, 0.453, 5.699], [9.516, 2.035, 11.736], [2.006, 3.444, 6.08], [1.717, 8.37, 13.504], [9.753, 10.49, 5.548], [1.272, 7.04, 7.776], [0.836, 8.458, 12.181], [5.799, 8.831, 5.621], [4.276, 10.248, 10.975], [2.869, 7.014, 5.594], [2.675, 1.741, 11.813], [7.788, 0.97, 8.671], [6.238, 1.427, 8.46], [0.658, 9.84, 6.044], [8.665, 4.968, 9.726], [2.009, 0.063, 5.49], [0.483, 5.987, 10.263], [0.725, 9.852, 7.653], [8.05, 0.586, 10.175], [9.258, 9.807, 11.908], [3.978, 0.544, 7.277], [3.627, 3.347, 5.902], [9.538, 5.652, 10.901], [0.3, 0.501, 10.042], [5.976, 8.555, 7.214], [4.214, 4.76, 5.303], [7.401, 4.099, 7.413], [0.247, 5.688, 15.994], [6.163, 8.939, 18.012], [3.774, 1.847, 9.45], [8.847, 3.27, 12.533], [1.39, 5.82, 8.918], [9.459, 0.63, 10.982], [3.442, 7.713, 11.487], [0.858, 9.672, 9.242], [9.647, 4.623, 12.137], [4.566, 9.791, 5.138], [4.319, 6.324, 5.798], [5.727, 9.374, 13.117], [2.822, 5.636, 9.635], [6.903, 4.34, 22.413], [9.49, 2.586, 23.512], [4.24, 9.589, 23.505], [0.319, 2.533, 19.762], [9.493, 9.586, 23.509], [8.344, 0.84, 23.937], [5.494, 6.087, 21.929], [2.772, 6.088, 22.124], [1.656, 4.34, 22.416], [2.78, 4.563, 18.734], [1.207, 7.844, 20.286], [5.869, 2.517, 19.74], [9.49, 6.085, 23.511], [5.534, 4.342, 23.888], [9.226, 7.487, 19.474], [6.73, 0.722, 20.322], [0.284, 7.841, 23.878], [3.531, 9.384, 19.214], [2.985, 9.386, 13.628], [1.657, 7.84, 22.408], [1.421, 4.373, 20.355], [8.342, 4.34, 23.94], [1.409, 0.692, 20.133], [0.283, 4.335, 23.886], [2.153, 6.786, 13.561], [2.665, 2.646, 13.987], [2.436, 7.871, 18.482], [10.295, 9.59, 19.801], [8.48, 7.917, 16.832], [6.906, 7.834, 22.41], [8.278, 4.749, 16.446], [2.77, 2.591, 22.128], [1.974, 2.648, 18.56], [4.295, 2.953, 15.632], [9.925, 4.265, 18.75], [0.245, 2.582, 21.93], [0.708, 10.257, 16.133], [8.024, 6.085, 22.118], [3.793, 6.437, 19.222], [5.491, 2.597, 21.929], [6.907, 0.839, 22.41], [2.769, 9.59, 22.117], [0.033, 6.043, 19.833], [5.533, 0.841, 23.877], [2.128, 6.199, 15.491], [5.435, 9.758, 19.832], [8.344, 7.832, 23.937], [6.765, 4.315, 20.358], [8.019, 2.591, 22.123], [3.093, 7.843, 23.935], [4.656, 4.029, 19.047], [4.24, 2.591, 23.514], [10.324, 3.045, 16.043], [1.654, 0.839, 22.41], [2.847, 7.613, 16.596], [3.093, 0.838, 23.936], [6.945, 6.352, 18.281], [0.242, 9.59, 21.924], [5.534, 7.84, 23.881], [3.165, 5.716, 11.612], [2.948, 0.812, 18.598], [3.093, 4.342, 23.945], [4.242, 6.09, 23.514], [5.686, 5.952, 19.766], [5.492, 9.585, 21.921], [6.351, 7.892, 20.311], [7.41, 0.309, 16.74], [2.888, 4.571, 16.742], [0.249, 6.084, 21.931], [9.447, 1.077, 19.884], [0.284, 0.834, 23.884], [8.016, 9.586, 22.128], [3.752, 5.16, 14.746], [3.738, 4.206, 15.676], [9.78, 4.502, 16.82], [1.365, 6.094, 18.377], [4.603, 9.965, 14.034], [10.418, 1.043, 14.822], [2.401, 0.469, 16.672], [2.16, 4.066, 12.176], [9.93, 2.292, 14.933], [2.471, 2.841, 12.617], [9.904, 0.99, 17.418], [0.83, 9.264, 18.092], [7.8, 7.871, 18.246], [7.543, 2.337, 18.448], [8.398, 0.883, 18.152], [9.065, 2.924, 14.09], [5.134, 9.605, 15.696], [8.446, 9.662, 18.882], [4.926, 4.864, 11.78], [3.841, 2.234, 14.547], [0.892, 8.676, 14.889], [9.05, 7.09, 11.518], [4.61, 1.228, 14.035], [4.234, 1.294, 20.06]]}, "structure_after_r2SCAN": {"cell_angstrom": [10.5, 10.5, 29.0], "elements": "Si O Si O O Si Si O Si O O O O Si O Si O O O O Si O Si O O Si Si Si O O O O Si O O Si O O O Si O O O Si O Si O O O O O O O Si Si O O O O O O O Si Si Si O Si O O Si O O Hf Hf Hf Hf Hf O O O Hf Hf O Hf Hf O O O O O O Hf O O O O O O Hf Hf O Hf O O O O O O Hf O O O Hf O Hf O Hf Hf O O O O O Hf O Hf O O O O O Hf Hf O Hf Hf O O O O O O O O O B V O V O O O B B O O V O V O O O O B O O O O", "tags": "111100101001000000000101111000010101001010100010101100110001111111110011222122222111221121121212111112121112121222121121221212121221122121112122111111111111111111111111", "positions_angstrom": [[7.334, 4.833, 8.888], [5.316, 2.162, 11.546], [5.923, 9.737, 17.088], [5.022, 0.18, 18.072], [0.617, 8.298, 5.547], [5.634, 7.336, 8.227], [6.0, 3.628, 11.403], [6.863, 6.361, 8.677], [10.017, 8.381, 11.412], [8.092, 10.269, 7.623], [0.619, 5.64, 5.682], [4.912, 8.087, 9.454], [3.835, 1.949, 5.056], [0.667, 4.243, 6.512], [4.625, 6.351, 7.401], [8.202, 0.136, 6.028], [4.425, 3.103, 7.298], [7.179, 9.641, 5.216], [0.771, 4.534, 8.111], [8.822, 2.155, 8.257], [4.677, 1.736, 8.136], [6.402, 3.927, 9.85], [8.435, 2.931, 6.89], [2.436, 9.262, 9.557], [7.338, 3.506, 12.335], [3.769, 8.786, 10.377], [4.064, 1.293, 10.981], [1.352, 7.004, 6.142], [7.817, 1.752, 5.905], [5.42, 7.312, 5.055], [9.778, 3.491, 6.19], [10.421, 8.494, 9.84], [3.579, 0.453, 5.699], [9.526, 1.986, 11.702], [2.006, 3.444, 6.08], [1.788, 8.171, 13.58], [9.753, 10.49, 5.548], [1.272, 7.04, 7.776], [0.862, 8.359, 12.308], [5.799, 8.831, 5.621], [4.336, 10.196, 10.996], [2.869, 7.014, 5.594], [2.766, 1.652, 11.872], [7.788, 0.97, 8.671], [6.238, 1.427, 8.46], [0.658, 9.84, 6.044], [8.733, 5.005, 9.701], [2.009, 0.063, 5.49], [0.586, 5.912, 10.317], [0.725, 9.852, 7.653], [8.064, 0.532, 10.164], [9.328, 9.762, 11.9], [3.978, 0.544, 7.277], [3.627, 3.347, 5.902], [9.609, 5.6, 10.917], [0.316, 0.467, 10.023], [5.976, 8.555, 7.214], [4.214, 4.76, 5.303], [7.401, 4.099, 7.413], [0.294, 5.413, 16.076], [6.143, 8.474, 18.145], [3.815, 1.828, 9.485], [8.913, 3.192, 12.572], [1.42, 5.803, 8.901], [9.478, 0.578, 10.957], [3.422, 7.656, 11.473], [0.901, 9.648, 9.232], [9.692, 4.551, 12.148], [4.566, 9.791, 5.138], [4.319, 6.324, 5.798], [5.764, 9.255, 13.132], [2.878, 5.583, 9.573], [6.812, 3.871, 22.584], [9.4, 2.118, 23.683], [4.15, 9.12, 23.676], [0.267, 2.094, 19.889], [9.402, 9.118, 23.68], [8.253, 0.372, 24.108], [5.403, 5.619, 22.1], [2.682, 5.62, 22.296], [1.566, 3.871, 22.587], [2.716, 4.106, 18.833], [1.132, 7.388, 20.455], [5.797, 2.07, 19.899], [9.399, 5.617, 23.682], [5.444, 3.874, 24.059], [9.177, 7.028, 19.629], [6.659, 0.264, 20.493], [0.193, 7.373, 24.049], [3.484, 8.907, 19.414], [3.054, 9.182, 13.741], [1.566, 7.372, 22.579], [1.363, 3.908, 20.519], [8.252, 3.871, 24.111], [1.341, 0.247, 20.315], [0.193, 3.866, 24.057], [2.242, 6.591, 13.599], [2.778, 2.566, 14.038], [2.376, 7.412, 18.665], [10.254, 9.14, 19.958], [8.465, 7.422, 16.99], [6.815, 7.366, 22.581], [8.369, 4.404, 16.537], [2.679, 2.123, 22.299], [1.935, 2.188, 18.723], [4.334, 2.721, 15.766], [9.906, 3.825, 18.879], [0.155, 2.113, 22.101], [0.693, 9.954, 16.255], [7.934, 5.617, 22.289], [3.721, 5.972, 19.381], [5.4, 2.129, 22.1], [6.816, 0.371, 22.581], [2.679, 9.122, 22.288], [-0.027, 5.573, 20.005], [5.442, 0.372, 24.048], [2.158, 5.96, 15.526], [5.391, 9.291, 19.98], [8.253, 7.364, 24.108], [6.684, 3.858, 20.533], [7.928, 2.123, 22.294], [3.003, 7.375, 24.106], [4.589, 3.575, 19.183], [4.15, 2.122, 23.686], [10.416, 2.76, 16.122], [1.564, 0.371, 22.582], [2.818, 7.26, 16.79], [3.002, 0.369, 24.107], [6.897, 5.897, 18.457], [0.152, 9.122, 22.095], [5.443, 7.371, 24.052], [3.196, 5.643, 11.542], [2.878, 0.32, 18.766], [3.002, 3.874, 24.116], [4.151, 5.622, 23.685], [5.615, 5.491, 19.915], [5.402, 9.117, 22.093], [6.283, 7.427, 20.478], [7.405, -0.119, 16.94], [2.808, 4.236, 16.858], [0.158, 5.616, 22.102], [9.386, 0.626, 20.057], [0.193, 0.366, 24.055], [7.926, 9.118, 22.299], [3.87, 4.988, 14.998], [3.756, 3.964, 15.845], [9.872, 4.2, 16.918], [1.285, 5.65, 18.546], [4.669, 9.762, 14.127], [10.43, 0.756, 14.938], [2.372, 0.143, 16.802], [2.265, 3.981, 12.213], [10.015, 2.046, 14.984], [2.579, 2.758, 12.662], [9.892, 0.697, 17.592], [0.848, 8.92, 18.26], [7.769, 7.412, 18.397], [7.477, 1.895, 18.634], [8.389, 0.484, 18.329], [9.251, 2.751, 14.099], [5.221, 9.251, 15.752], [8.439, 9.221, 19.003], [4.964, 4.819, 11.794], [3.9, 2.062, 14.638], [0.986, 8.389, 15.009], [9.127, 7.033, 11.545], [4.632, 1.016, 14.157], [4.165, 0.849, 20.196]]}, "run_times": ["melt and quench of 2 cells with the learned potential PET-MAD, 64 runs (168 atoms): 3,073 to 8,856 s each on 4 vCPUs (AMD EPYC, Intel Xeon).", "r²SCAN relaxation, 128 runs (168 atoms): 133 to 904 s each on 16 vCPUs (AMD EPYC, Intel Xeon).", "HSE06 single point, 4 runs (168 atoms): 426 to 1,150 s each on 16 vCPUs (AMD EPYC, Intel Xeon)."]}